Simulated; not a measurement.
{"formula": "KAg2SbS4", "space_group": "I-42m", "property": "an insulator's gap by self-consistent GW, with excitons in the screening", "method": {"name": "QSGW with the vertex, starting from the crystal as relaxed in r²SCAN+rVV10", "program": "VASP 6.6.1; our DFT code", "as_run": ["QSGW with the vertex, by VASP on top of our DFT code's G₀W₀, on the structure that r²SCAN+rVV10 relaxed in our DFT code, without spin–orbit coupling or phonons. Starting from HSE06, the levels and orbitals are iterated in both G and the screening, first plainly and then with the attraction between electrons and holes in the screening."], "by_quantity": ["band gap, least direct gap: QSGW with the vertex"], "in_general": "Quasiparticle self-consistent GW, with a vertex that adds the attraction between electrons and holes to its screening, and so removes most of plain QSGW's excess. A like method missed measured gaps by 0.3 eV on average over 101 crystals (Großmann and colleagues, 2025). Spin–orbit coupling and phonons, which both narrow gaps, are left out. Our DFT code calculates the first step and VASP the further cycles. Our own scripts extrapolate the first step in plane waves and k-points, add the cycles' change, corrected for their coarse mesh, and interpolate onto denser bands.", "caveats": ["The vertex's step is from 8 k-points, with 29 filled bands and 43 empty ones. The numerical error is about ±0.17 eV, its largest part from the vertex's bands and cycles."]}, "notes": ["QSGW with the vertex, by VASP on top of our DFT code's G₀W₀, on the structure that r²SCAN+rVV10 relaxed in our DFT code, without spin–orbit coupling or phonons. Starting from HSE06, the levels and orbitals are iterated in both G and the screening, first plainly and then with the attraction between electrons and holes in the screening.", "The attraction between electrons and holes makes the electrons screen more strongly, and that is what narrows the gap."], "structure": {"cell": {"a": 6.865, "c": 8.349}, "sites": [["K", "2a", 0, 0, 0], ["Ag", "4d", 0, 0.5, 0.25], ["Sb", "2b", 0, 0, 0.5], ["S", "8i", 0.1996, 0.1996, 0.3409]], "relaxed_in": "r²SCAN+rVV10", "starting_structure": "a measured one from the Crystallography Open Database"}, "values": {"band_gap_by_QSGW_with_the_vertex_in_eV": 1.68, "least_direct_gap_by_QSGW_with_the_vertex_in_eV": 2.64}, "notes_on_the_results": {"notes": ["Band gap by QSGW with the vertex: 1.68 eV, indirect, from the zone-boundary point k = (0, 0, 1) to Γ. The least direct gap is 2.64 eV, at the zone-boundary point k = (0, 0, 1). Here k is in the reciprocal axes of the conventional cell.", "Between the two edge states HSE06 gives a gap of 1.27 eV, one step of GW from it gives 1.67, QSGW gives 2.01 and QSGW with the vertex gives 1.68.", "Spin–orbit coupling changes r²SCAN's gap by under 0.02 eV, which isn't included."], "on_the_method": {"uncertainty_of_the_calculation": {"band gap": "0.17 eV"}}}, "run_times": {"this_calculation": ["Our DFT code, G₀W₀@HSE06 quasiparticle energies with their ground state (8 atoms, 32 k-points, 490 bands, 100 eV screening cutoff): 2.8 min on 4 vCPUs (Intel Xeon).", "Our DFT code, G₀W₀@HSE06 quasiparticle energies with their ground state (8 atoms, 4×4×4 k-mesh, 490 bands, 100 eV screening cutoff): 2.6 min on 16 vCPUs (Intel Xeon).", "Our DFT code, G₀W₀@r²SCAN quasiparticle energies with their ground state, 4 runs (8 atoms, 4 k-points): from 20 s (490 bands, 100 eV screening cutoff) to 1.7 min (1,919 bands, 260 eV screening cutoff) on 4 vCPUs (Intel Xeon), summing to 3.2 min.", "Our DFT code, r²SCAN+rVV10 single point with band energies (8 atoms, 5×5×5 k-mesh, bands at 8 k-points): 13 s on 4 vCPUs (Intel Xeon).", "Our DFT code, r²SCAN single point, 2 runs (8 atoms): 14 s (75 k-points) and 22 s (192 k-points) on 4 vCPUs (Intel Xeon).", "Our DFT code, r²SCAN single point with band energies, 2 runs (8 atoms, 5×5×5 k-mesh): 11 s (bands at 6 k-points) and 28 s (bands at 66 k-points) on 4 vCPUs (Intel Xeon).", "Our DFT code, r²SCAN+SOC single point with band energies (8 atoms, 72 k-points, with a search for the band edges over many further k-points): 51 s on 16 vCPUs (Intel Xeon)."]}}